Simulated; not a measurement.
{"formula": "ZnInON", "space_group": "Pmc2_1", "property": "electric field gradients and quadrupole couplings", "method": {"name": "r²SCAN", "program": "dft", "known_error": "In our tests on 74 crystals, 83 quadrupole couplings of various elements lay typically 10% from the measured ones, and within 25% four times in five, though small ones can be far off."}, "notes": ["The gradients are for atoms at rest. Vzz is the tensor's principal value of largest size. A coupling is the size of eQVzz/h, for the isotope's tabulated quadrupole moment Q (Stone, IAEA, INDC(NDS)-0833, 2021).", "Spin–orbit coupling is left out, which can move the gradients at and beside In. In our tests it moved some heavy elements' by next to nothing, and Bi's in Bi₂Se₃ by over half.", "The remaining notes are on the crystal's structure and ground state.", "The gap of an oxide of Zn, Cd, In or tetravalent Sn in r²SCAN is often half the real one."], "structure": {"cell": {"a": 3.48, "b": 5.803, "c": 5.474}, "sites": [["Zn", "2a", 0, 0.1532, 0], ["In", "2b", 0.5, 0.3176, 0.4899], ["O", "2b", 0.5, 0.3267, 0.8824], ["N", "2a", 0, 0.1616, 0.3601]], "relaxed_in": "r²SCAN", "starting_structure": "a calculated one from the Open Quantum Materials Database"}, "values": {"sites": {"Zn": {"Vzz_1e21_V_per_m2": -8.07, "asymmetry": 0.46, "isotope": "67Zn", "quadrupole_coupling_size_MHz": 23.8, "highest_NQR_line_MHz": 6.88}, "In": {"Vzz_1e21_V_per_m2": -16.3, "asymmetry": 0.65, "Vzz_axis": "along a", "isotope": "115In", "quadrupole_coupling_size_MHz": 304, "highest_NQR_line_MHz": 48.9}, "O": {"Vzz_1e21_V_per_m2": 1.36, "asymmetry": 0.39, "isotope": "17O", "quadrupole_coupling_size_MHz": 0.841, "highest_NQR_line_MHz": 0.245}, "N": {"Vzz_1e21_V_per_m2": -1.39, "asymmetry": 0.37, "isotope": "14N", "quadrupole_coupling_size_MHz": 0.689, "highest_NQR_line_MHz": 0.581}}}, "ground_state": {"method": "r²SCAN", "program": "dft", "energy_above_hull_meV_per_atom": 58, "magnetic_order": "none"}, "notes_on_the_results": {"notes": ["By Löwdin's projections, In's p orbital along the axis of Vzz holds 0.49 electrons, and the two across it 0.43 each on average. These counts move charge from anions to cations, so they compare only between sites with like neighbours, and to about 0.03 electron. In our tests an imbalance of under 0.2 electron followed the gradient poorly."]}, "run_times": {"this_property": ["r²SCAN single point with electric field gradients (8 atoms, 350 k-points): 14 s on 4 vCPUs (AMD EPYC).", "r²SCAN single point (8 atoms, 350 k-points): 18 s on 4 vCPUs (AMD EPYC).", "Together these used 2.1 vCPU-minutes."]}}